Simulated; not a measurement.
{"formula": "Nb3Ru5", "space_group": "Cmmm", "property": "optical response and colour of a metal", "method": {"name": "r²SCAN", "program": "dft", "known_error": "In our tests on 21 metals, its reflectance near 633 nm missed the measured one by 4 percentage points in the median, but by 19 to 28 in copper, TiN and AuAl₂, and in an earlier test by 38 in VN."}, "notes": ["The spectrum is that of independent particles, without local fields or spin–orbit coupling. The free electrons' damping isn't calculated, but taken as 0.1 eV. The transitions between bands are smeared by 0.1 eV, and their lifetimes, which would smooth peaks and dips, are left out.", "A reflectance is a flat surface's at normal incidence, and the colour is that of its mirror reflection in daylight. They and ε are means over polarisations. The film is free-standing and has that mean ε, and the sunlight is AM1.5G. The sphere is far smaller than the wavelength, and a value for a range is a mean over photon energy. The dip is the lowest clear local minimum from 390 to 750 nm, and its place is only rough.", "The lowest plasmon is taken as the first energy at which ε₁ rises through zero with an ε₂ under 2, or under 5 if that zero is sharp. The strongest peak of energy loss can lie far higher. Over 8 eV ε₁ often grazes zero, so the plasmon can be many eV wide, and another zero could have counted. Its energy hasn't been tested against measurement."], "caution": "The crystal's structure or ground state is in some doubt; see the notes after the results.", "values": {"unscreened_plasma_energy_of_free_electrons_eV": 4.58, "least_unscreened_plasma_energy_over_polarisations_eV": 4.17, "polarisation_of_plasmon_and_onset": "along c", "lowest_plasmon_eV": 10.98, "interband_onset_eV": null, "reflectance_percent": {"450 nm": 63, "550 nm": 62, "633 nm": 59, "650 nm": 59}, "permittivity_at_633_nm": {"ε1": 14, "ε2": 36}, "dip_in_reflectance": {"wavelength_nm": 670, "reflectance_percent": 59}, "interband_ε2": {"0.5 eV": 57, "0.75 eV": 48, "1 eV": 49, "1.25 eV": 39, "1.5 eV": 36, "2 eV": 36, "3 eV": 34, "5 eV": 15}, "colour_CIELAB": {"L*": 83, "a*": -2, "b*": -1, "C*": 2}, "sunlight_absorbed_by_an_opaque_piece_percent": 38, "daylight_through_a_10_nm_film_percent": 9, "width_of_hyperbolic_range_eV": 0.0, "absorption_of_a_small_sphere_in_water_um2_per_um3": {"400 to 700 nm": 6.5, "700 to 1350 nm": 3.2}, "mean_interband_ε2_from_800_to_2500_nm": 45}, "structure": {"cell": {"a": 7.008, "b": 8.308, "c": 4.178}, "sites": [["Nb", "2a", 0, 0, 0], ["Nb", "4j", 0, 0.2895, 0.5], ["Ru", "2b", 0.5, 0, 0], ["Ru", "4e", 0.25, 0.25, 0], ["Ru", "4h", 0.2172, 0, 0.5]], "relaxed_in": "r²SCAN", "starting_structure": "a calculated one from the Open Quantum Materials Database"}, "ground_state": {"method": "r²SCAN", "program": "dft", "energy_above_hull_meV_per_atom": 32, "magnetic_order": "none"}, "notes_on_the_results": {"notes": ["The free electrons' plasma energy is 4.58 eV (4.2 along a, 4.7 along b and 4.8 along c). The plasmon is given for light polarised along c, where the crystal conducts best. That polarisation's ε₁ first rises through zero at 0.65 eV, but with an ε₂ of 55 that is too damped to count as a plasmon. The lowest zero that is sharp, or has little loss, is the plasmon at 10.98 eV.", "For light polarised along c, the ε₂ of the transitions between bands is already over 1 at 0.3 eV, the lowest energy that is looked at, so no onset is given. A clear window, in which it stays under 1 just above the plasmon, is looked for only where the plasmon lies under 5 eV.", "At 633 nm, depending on the polarisation, it reflects 60% along a, 56% along b and 61% along c, a contrast of 5 points.", "The absorption of a small sphere of it in water has no strong, clear peak between 0.5 and 5 eV, but rises to 29 μm² per μm³ by 5 eV. The sphere's plasmon needs ε₁ near −3.5 and a small ε₂.", "From 2.34 eV to 2.87 eV, ε₁ is negative for one polarisation and positive for another, and that is the widest of several such stretches. But to count as hyperbolic it has to be larger in size than ε₂ in both, and no such range is 0.05 eV wide. Within that stretch it comes nearest at 2.78 eV, where ε is 1.1 + 39i along a, 3.0 + 40i along b and −2.5 + 33i along c.", "The remaining notes are on the crystal's structure and ground state.", "The crystal lies 32 meV per atom above another structure of this formula, one from our own calculations in space group Pbam."]}, "run_times": {"this_property": ["r²SCAN single point with independent-particle optics (8 atoms, 512 k-points, 78 empty bands): 17 min on 4 vCPUs (AMD EPYC)."]}}